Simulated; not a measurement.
{"formula": "La2MgTiO6", "space_group": "P2_1/c", "property": "the band gap in LAK, TASK, mTASK or HLE17, semilocal stand-ins for a hybrid", "method": {"name": "a meta-GGA made for gaps, starting from the crystal as relaxed in r²SCAN", "program": "VASP 6.6.1", "settings": {"functional": "LAK"}, "in_general": "Each meta-GGA is self-consistent on the ground state's structure and magnetic order, without spin–orbit coupling. In our tests against measured gaps, mean errors for s–p semiconductors and wide-gap insulators were: TASK +0.1 and −0.5 eV, mTASK +0.4 and +0.5, LAK −0.2 and −2.4, HLE17 −0.3 and −1.7, and r²SCAN −0.6 and −2.5. All were low for oxides with empty d shells, and TASK averaged −0.7 in oxides and fluorides. VASP gives the levels, and our own scripts find the band edges. Any check in GPAW calls Libxc through a wrapper of our own for LAK and HLE17, and makes some of its PAW files afresh."}, "values": {"band_gap_in_LAK_in_eV": null, "excess_of_the_least_direct_gap_over_the_band_gap_in_LAK_in_eV": null}, "structure": {"cell": {"a": 5.558, "b": 5.588, "c": 9.624, "beta": 125.19}, "sites": [["La", "4e", 0.2562, 0.0323, 0.7495], ["Mg", "2a", 0, 0, 0], ["Ti", "2d", 0.5, 0, 0.5], ["O", "4e", 0.1795, 0.0172, 0.257], ["O", "4e", 0.2632, 0.7084, 0.0403], ["O", "4e", 0.3342, 0.221, 0.042]], "relaxed_in": "r²SCAN", "starting_structure": "a measured one from the Crystallography Open Database"}, "notes_on_the_results": {"notes": ["Band gap in LAK, by VASP, on the structure that r²SCAN gave: not settled, since its levels did not come out the same twice. On its self-consistent mesh alone it had a gap of 3.93 eV, which can't be trusted and isn't counted."]}, "run_times": {"this_calculation": ["VASP, LAK ground state and band-edge search, with its SCF unconverged, 2 runs (20 atoms, 36 k-points): 47 to 55 min each on 16 vCPUs (AMD EPYC)."]}}